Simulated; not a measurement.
{"formula": "ZnWO4", "space_group": "P2/c", "property": "an insulator's quasiparticle gap, with spin–orbit coupling", "method": {"name": "G₀W₀ with spin–orbit coupling, starting from the crystal as relaxed in r²SCAN", "program": "dft", "run_in": "G₀W₀ with spin–orbit coupling", "as_run": ["G₀W₀ from r²SCAN, by the DFT code, on the structure that r²SCAN relaxed in the DFT code, with the screening's full dependence on frequency and without phonons. Each band edge is then moved as spin–orbit coupling moves it in r²SCAN. G₀W₀'s gap includes the effect of the self-energy's off-diagonal terms."], "by_quantity": ["band gap, least direct gap: G₀W₀ from r²SCAN, plus r²SCAN's shift by spin–orbit coupling"], "in_general": "One step of many-body perturbation theory corrects the band edges, usually r²SCAN's. With elements beyond Ni, each then moves as spin–orbit coupling moves it in r²SCAN. Excitons and phonons are left out. On 23 heavy-atom crystals it missed measured gaps by 0.2 eV on average and 0.9 at worst, mostly too wide. Beyond those, CsF's was 0.8 too narrow. Those tests extrapolated the basis, where this calculation takes the DFT code's correction for it, and their errors needn't hold where compact d or f levels form a band edge. None of these tests had the self-energy's off-diagonal terms. The DFT code calculates the quasiparticle levels, and r²SCAN's with and without the coupling. Our own scripts extrapolate the first in k-points, apply the DFT code's correction for the incomplete basis and the effect of its off-diagonal terms, interpolate them onto the crystal's denser bands, and add the coupling's effect.", "caveats": ["No parameter was fitted to measurement, but r²SCAN is G₀W₀'s usual start here because it came nearest to measured gaps in tests, which may have included this crystal."]}, "caution": "Some of these results are doubtful; see the notes after them.", "structure": {"cell": {"a": 4.675, "b": 5.725, "c": 4.912, "beta": 90.57}, "sites": [["Zn", "2e", 0, 0.1797, 0.25], ["W", "2f", 0.5, 0.683, 0.25], ["O", "4g", 0.2438, 0.124, 0.5969], ["O", "4g", 0.2832, 0.394, 0.0635]], "relaxed_in": "r²SCAN", "starting_structure": "a measured one from the Crystallography Open Database"}, "values": {"band_gap_by_G₀W₀_plus_r²SCAN's_shift_by_spin–orbit_coupling_in_eV": 4.62, "least_direct_gap_by_G₀W₀_plus_r²SCAN's_shift_by_spin–orbit_coupling_in_eV": 4.62, "excess_of_the_least_direct_gap_over_the_band_gap_by_G₀W₀_plus_r²SCAN's_shift_by_spin–orbit_coupling_in_eV": 0}, "notes_on_the_results": {"notes": ["G₀W₀ from r²SCAN, by the DFT code, on the structure that r²SCAN relaxed in the DFT code, with the screening's full dependence on frequency and without phonons. Each band edge is then moved as spin–orbit coupling moves it in r²SCAN. G₀W₀'s gap includes the effect of the self-energy's off-diagonal terms.", "Band gap in G₀W₀, with spin–orbit coupling: 4.62 eV, direct, at the zone-boundary point k = (0, 0.5, 0). Other k-points, in another valley or along a flat band, lie so near an edge in energy that whether the gap is direct is too close to tell. Here k is in the reciprocal axes of the conventional cell. Without the coupling the band gap is 4.63 eV. The steps and the error that follow are of that gap.", "In r²SCAN, G₀W₀'s two edge states lie 3.34 eV apart. The quasiparticles' weights Z are 0.76 at the top and 0.80 at the bottom.", "Convergence: 48 k-points, with the screening and the empty bands cut off at 100 eV, give an unconverged 4.56 eV between the two states that form the edges once the basis is corrected, but before the bands mix. Extrapolating the mesh, from 32 and 48 points, changes that by −0.04 eV. The DFT code's own correction for the incomplete basis, taken from two further runs on that finer mesh, one without it and one with it and with the program's own choice of bands and screening cutoff, changes it by +0.14 eV. The self-energy's off-diagonal terms, which let the bands mix, are from one more run on that mesh, and change the gap by −0.03 eV. An edge lies between the mesh's points, where the correction is interpolated. The numerical error is about ±0.26 eV, mostly from the basis. That error's share from the basis isn't measured for this crystal, but is taken as 40% of the correction, and at least 0.25 eV. That of the mixing isn't estimated, and is left out.", "Where r²SCAN mixes Zn's filled 3d levels into the valence top, the off-diagonal terms can undo part of that and raise the top, though no second code has checked by how much. The weights Z, the gaps between the same states and any remark on the bands' order are for the states before they mix. The compact d levels of Zn converge very slowly with the basis in GW, so where they form a band edge, the gap rests on the DFT code's correction for that basis, and may be off by a few tenths of an eV. But its accuracy isn't established for Zn, where the error may be larger.", "The self-energy's off-diagonal terms, which G₀W₀ usually leaves out, are included here."], "on_the_method": {"caveats": ["Where r²SCAN mixes Zn's filled 3d levels into the valence top, the off-diagonal terms can undo part of that and raise the top, though no second code has checked by how much. The weights Z, the gaps between the same states and any remark on the bands' order are for the states before they mix. The compact d levels of Zn converge very slowly with the basis in GW, so where they form a band edge, the gap rests on the DFT code's correction for that basis, and may be off by a few tenths of an eV. But its accuracy isn't established for Zn, where the error may be larger.", "The self-energy's off-diagonal terms, which G₀W₀ usually leaves out, are included here.", "An edge lies between the mesh's points, where the correction is interpolated. The numerical error is about ±0.26 eV, mostly from the basis. That error's share from the basis isn't measured for this crystal, but is taken as 40% of the correction, and at least 0.25 eV. That of the mixing isn't estimated, and is left out."], "uncertainty_of_the_calculation": {"band gap": "0.26 eV"}}}, "run_times": {"this_calculation": ["G₀W₀@r²SCAN quasiparticle energies with their ground state (12 atoms, 32 k-points, 349 bands, 100 eV screening cutoff): 13 min on 4 vCPUs (Intel Xeon).", "G₀W₀@r²SCAN quasiparticle energies with their ground state (12 atoms, 48 k-points, 349 bands, 100 eV screening cutoff): 14 min on 16 vCPUs (Intel Xeon).", "G₀W₀@r²SCAN quasiparticle energies without the basis correction, with their ground state (12 atoms, 48 k-points, 349 bands, 100 eV screening cutoff): 59 s on 4 vCPUs (Intel Xeon).", "G₀W₀@r²SCAN quasiparticle energies with the basis correction, with their ground state (12 atoms, 48 k-points, 257 bands, 101 eV screening cutoff): 71 s on 4 vCPUs (Intel Xeon).", "G₀W₀@r²SCAN quasiparticle energies with the basis correction and off-diagonal terms, with their ground state (12 atoms, 48 k-points, 257 bands, 101 eV screening cutoff): 86 s on 4 vCPUs (Intel Xeon).", "r²SCAN single point with band energies, 2 runs (12 atoms, 72 k-points): 5 s (bands at 20 k-points) and 7 s (bands at 2 k-points) on 4 vCPUs.", "r²SCAN+SOC single point with band energies (12 atoms, 72 k-points, with a search for the band edges over many further k-points): 6.0 min on 16 vCPUs (Intel Xeon).", "Together these used 6.6 vCPU-hours."]}}